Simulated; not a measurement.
{"formula": "Mn2FeReO6", "space_group": "P2_1/c", "property": "refractive index and optical absorption", "method": {"name": "r²SCAN+U by independent particles, moved to HSE06's gap, without excitons, local fields, phonons or spin–orbit coupling", "program": "dft", "known_error": "We have no test on magnets, and in our tests on 54 other crystals with direct gaps over 1.2 eV, it missed the refractive index measured below the gap by 3% on average."}, "notes": ["Those differ slightly, which adds to the error of any difference between the runs, and can by itself fail a check.", "Spin–orbit coupling, which is left out, may change the gap and this spectrum.", "The onsets share the error of HSE06's gap. In our tests on 44 magnetic insulators of 3d metals, HSE06 missed the measured gap, mostly an edge of absorption, by 0.7 eV on average, and was usually too wide.", "Coordinates of k are in the reciprocal axes of the conventional cell.", "The remaining notes are on the crystal's structure and ground state.", "The magnetic orders were compared without spin–orbit coupling, which is strong on Re, and can change which is lowest.", "r²SCAN+U can choose the wrong magnetic order, or give one to a crystal that really has none."], "caution": "Some of these results are doubtful; see the notes after them.", "structure": {"cell": {"a": 5.214, "b": 5.349, "c": 9.351, "beta": 124.26}, "sites": [["Mn", "4e", 0.2373, 0.0487, 0.7462], ["Fe", "2a", 0, 0, 0], ["Re", "2d", 0.5, 0, 0.5], ["O", "4e", 0.1315, 0.1819, 0.4417], ["O", "4e", 0.2546, 0.7023, 0.4246], ["O", "4e", 0.3936, 0.0712, 0.2705]], "relaxed_in": "r²SCAN+U (U = 1.7 eV on Mn and 2.5 eV on Fe)", "starting_structure": "a calculated one from the Materials Project"}, "values": {"refractive_index_at_long_wavelengths": 3.21, "electronic_permittivity": 10.3, "refractive_index_at_589_nm": 2.07, "refractive_index_at_589_nm_by_polarisation": {"at 14° from a": 1.23, "along b": 1.6, "at 20° from c": 2.98}, "birefringence_at_long_wavelengths": 0.817, "birefringence_at_589_nm": 1.746, "abbe_number": null, "onset_of_direct_absorption_at_1_per_μm_eV": 0.96, "onset_above_band_gap_eV": 0.05, "onset_of_direct_absorption_at_10_per_μm_eV": 1.09, "direct_absorption_at_589_nm_per_μm": 10, "efficiency_of_an_ideal_solar_cell_0.5_μm_thick_by_direct_absorption_percent": 28.8}, "ground_state": {"method": "r²SCAN+U", "program": "dft", "energy_above_hull_meV_per_atom": 58, "magnetic_order": "antiferromagnetic"}, "notes_on_the_results": {"notes": ["Every transition is moved up by 0.70 eV, which makes the least direct gap 0.96 eV, as in HSE06. The band gap in HSE06 is 0.91 eV, and without phonons nothing is absorbed between the two.", "The transition across r²SCAN+U's least direct gap, at a point near k = (0.05, 0.39, −0.37), is weak: its Kane energy 2|p|²/m is 0.01 eV, as a mean over polarisations. No transition at that point up to 3.0 eV higher has a mean Kane energy of 1 eV.", "Some polarisation reaches 1 per μm at 0.96 eV, and at 1.09 eV all of them do, a spread of 0.14 eV. The first polarisation lies along b and the last nearly perpendicular to the ab plane, 90° apart.", "Up to 8 eV, the mean ε₂, smoothed, has peaks of 12 at 1.2 eV, 4.8 at 3.6 eV and 4.0 at 5.2 eV.", "Light of 589 nm lies above the direct gap, so the index there is the real part of a complex one, which we haven't tested and which can change fast with the wavelength. The mean index rises by 0.8494 from 656 to 486 nm, for an Abbe number of 1.3, which doesn't count, since the crystal absorbs at or near those wavelengths.", "Sunlight (AM1.5G) offers 52.1 mA/cm² above the band gap of 0.91 eV, of which a film 500 nm thick on a mirror, with no reflection at its front, absorbs 50.4 by direct transitions. With only the radiative loss of a perfect absorber with that gap, a film's efficiency would be 28.8%. That is as uncertain as the absorption near the edge.", "The shift exceeds the gap that it corrects, so the strength of the absorption near the edge is uncertain. Where that absorption is strong, the index is uncertain too, even at long wavelengths. In a magnet one shift for all transitions is crude, and those within an ion's own shell, which colour many such crystals, are missing. If p, d or f levels of Re form a band edge, spin–orbit coupling mixes them, which can brighten a weak or forbidden transition, though not one that parity forbids, and can shrink the spread between polarisations.", "HSE06 can hold up moments and open a false gap in a compound of a 4d or 5d metal that is really a metal, as many ruthenates and molybdates are.", "The remaining notes are on the crystal's structure and ground state.", "The crystal has moments on Re, which has no U, and in our tests on such compounds so narrow a gap in r²SCAN+U was typically a seventh of HSE06's."]}, "run_times": {"this_property": ["HSE06 single point with band energies, 2 runs (20 atoms, 36 k-points, spin-polarised): 1.7 min (bands at 5 k-points) and 2.8 min (bands at 9 k-points) on 16 vCPUs (AMD EPYC).", "PBEsol+U single point, 2 runs (20 atoms, 12 k-points, spin-polarised): 10 to 14 s each on 4 vCPUs (AMD EPYC).", "PBEsol+U search for the lowest filling of the orbitals (20 atoms, 12 k-points, spin-polarised, light settings): 1.8 min on 4 vCPUs (AMD EPYC).", "HSE06 single point with band energies (20 atoms, 36 k-points, bands at 10 k-points, spin-polarised): 9.6 min on 16 vCPUs (AMD EPYC).", "r²SCAN+U single point with independent-particle optics, 2 runs (20 atoms, 200 k-points, spin-polarised): 98 s (1 k-point for the optics, 63 empty bands) and 35 min (92 empty bands) on 16 vCPUs (AMD EPYC).", "Together these used 14 vCPU-hours."]}}